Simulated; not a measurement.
{"formula": "CsCuPaS4", "space_group": "P2_1/m", "property": "plasma frequency and Fermi velocity", "method": {"name": "r²SCAN+rVV10", "program": "The DFT code and BoltzTraP2 26.3.1", "known_error": "In our tests on 28 metals, its plasma frequencies missed the measured ones by 13% in the median and were mostly too high, most of all in the magnets Fe and FeSn, at 1.7 and 2.6 times the measured."}, "notes": ["BoltzTraP2 interpolated the bands from 456 irreducible k-points. The sums over the Fermi surface are at 300 K, without spin–orbit coupling. The plasma frequency is Drude's, unscreened. All electrons are taken to have one mean free path λ, which isn't calculated. Correlations that make electrons heavier are left out.", "In reality an actinide's 5f bands are much changed by spin–orbit coupling and by correlation, which are left out, so these figures are only a rough guide wherever those bands reach the Fermi level.", "The remaining notes are on the crystal's structure and ground state.", "Few compounds of Pa have been made, so a missing competing phase is likelier than usual."], "caution": "Some of these results are doubtful; see the notes after them.", "structure": {"cell": {"a": 6.576, "b": 5.71, "c": 9.439, "beta": 107.25}, "sites": [["Cs", "2e", 0.2269, 0.25, 0.0444], ["Cu", "2e", 0.7607, 0.25, 0.6618], ["Pa", "2e", 0.2653, 0.25, 0.5564], ["S", "2e", 0.5489, 0.25, 0.81], ["S", "2e", 0.5689, 0.25, 0.4198], ["S", "4f", 0.0174, 0.5182, 0.6886]], "relaxed_in": "r²SCAN+rVV10", "starting_structure": "a calculated one from the Alexandria database"}, "values": {"plasma_frequency_eV": 2.44, "rms_fermi_velocity_1e5_m_per_s": 6.91, "resistivity_times_mean_free_path_1e-16_ohm_m2": 57.3, "lowest_plasma_frequency_eV": 0.07, "highest_plasma_frequency_eV": 4.22, "resistivity_times_mean_free_path_along_best_axis_1e-16_ohm_m2": 19.1, "resistivity_times_mean_free_path_along_worst_axis_1e-16_ohm_m2": null}, "ground_state": {"method": "r²SCAN+rVV10", "program": "dft", "energy_above_hull_meV_per_atom": 24, "magnetic_order": "none"}, "notes_on_the_results": {"notes": ["The plasma frequency is 4.22 eV along b, 0.16 at 4° from a and 0.07 at 4° from the normal to the ab plane, with a root mean square of 2.44. On their own k-mesh, these sums have 0.12 states per eV and atom at the Fermi level.", "The resistivity times λ is 19.1 × 10⁻¹⁶ Ω m² along b, 15000 at 5° from a and 59000 at 5° from the normal to the ab plane, with a harmonic mean of 57.3. A product of over 999 isn't given as a value, since it is only rough, and the k-mesh's noise can make it far too low.", "A plasma frequency under 0.2 eV may be mostly the k-mesh's noise.", "Its free electrons move almost only along one direction. Such a metal often opens a gap by a Peierls distortion, which needs a larger cell or less symmetry than the relaxation allows."]}, "run_times": {"this_property": ["r²SCAN+rVV10 single point with band energies, 5 runs (14 atoms, 144 k-points): from 21 s (bands at 70 k-points) to 40 s (bands at 320 k-points) on 16 vCPUs (Intel Xeon), summing to 2.5 min.", "BoltzTraP2, band interpolation and Boltzmann transport, 3 runs (14 atoms, 2 bands): from 2 s (70 irreducible k-points) to 2 s (456 irreducible k-points) on 4 vCPUs (Intel Xeon), summing to 6 s.", "Together these used 41 vCPU-minutes."]}}